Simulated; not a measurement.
{"material": "amorphous LaAlO₃", "defect": "C in place of O", "method": "These results are calculated by density functional theory, in the hybrid HSE06 unless a key names another functional. The film is modelled by 6 periodic cells, with no surface, which were chosen from 8 for a low energy and a wide gap. First the learned potential PET-MAD-S 1.6 quenched them from the melt at about 60 K/ps, with springs to keep hot anions from pairing. r²SCAN then aged each by keeping whichever of over 100 local disturbances lowered it, and r²SCAN+rVV10 relaxed it to zero stress. Plain r²SCAN then relaxed its atoms once more. Each site is a random O atom of a cell. The film only relaxes about the defect, and isn't melted or annealed with it, so an impurity that was there during growth may be bonded otherwise. Our plane-wave PAW DFT code relaxed each charge at fixed volume and spin, first in r²SCAN (500 eV) from distorted starts and from the neighbouring charges' structures, and then in HSE06 (450 eV) from the best of those, at the k-point (¼, ¼, ¼), with Γ too for the band edges. Spin–orbit coupling and zero-point motion are left out. Charged cells have Kumagai and Oba's correction, and vertical levels that of Gake et al., both in our own code, with the film's dielectric constants from perturbation theory in r²SCAN, at Γ in one to three of its cells.", "known_error": "In our tests, mostly on vacancies, H and main-group guests in oxides and nitrides, a site's thermodynamic level in HSE06 moved by 0.05 eV in VASP at the same structures (root mean square), by 0.2 in a cell four times as large, and by 0.2 with 60% more starts, which moved a mean of six sites by 0.1. Most hardly moved, and a few by 1 eV or more. Those starts moved HSE06's vertical levels by 0.4 eV, and formation energies in both HSE06 and r²SCAN by 0.2, apart from two sites in Si₃N₄. Where we compared them, HSE06's gaps of such cells lay from about 1.5 eV under measured ones (SiO₂ and AlN) to about 1 over (Nb₂O₅), so whether a level near an edge is in a real film's gap isn't settled.", "check_against_measurements": "In HSE06, eleven vertical levels in amorphous oxides were 0.9 eV from measured absorption, photoemission and detrapping energies (root mean square), which misses our bar of 0.6, though an absorption also has the attraction that these leave out. The error in a change was 1.2 eV, against 2.1 for predicting none. HSE06's thermodynamic levels in two silicate glasses failed against redox potentials in melts: under 80% of pairs were in order, and changes were worse than predicting none. A melt compensates each charge and these cells don't, and the errors follow the defect's charge, by about 1 eV for each unit.", "definitions": "A level is the Fermi level at which two relaxed charges are equal in energy, whatever barrier lies between them. A vertical level keeps the atoms of its first charge, and has no attraction between electron and hole. Each method's edges are its own highest filled and lowest empty levels of the same cell with nothing added. They can be tail states, and they and the film's own traps can lie on the miscoordinated atoms that a fast quench leaves. U is the level at which a charge gains an electron less that at which it loses one. It is given only at sites where every carrier is on or beside the defect, so its mean needn't be the difference of the mean levels. A carrier counts as spread if under about half of it lies in a sphere of 15 atoms' volume. So small a cell can't hold a shallow, hydrogen-like state. A state with no unpaired electron is spin-restricted. Each method has its own state of each charge, which is the lowest that it found, except that one with a spread carrier has to be 0.7 eV lower to count, and one with a carrier trapped elsewhere 0.5 eV. Charges that weren't tried can be lower, as the film itself can trap further carriers. A bond is any contact within 0.45 Å of the covalent radii's sum that no third atom bridges at over 80°. Formation energies have the Fermi level at the method's own valence edge, and exchange atoms with graphite and O₂ molecules. They leave out what the glass itself gained, where undoing the defect shows a gain. An atom's spin or share is that in its Voronoi cell.", "charges_tried": ["+2", "+1", "0", "−1", "−2"], "site": "4 of 6", "place_angstrom": [6.97, 8.97, -0.08], "bonds_of_the_O_that_was_there_in_r2scan": "Al at 1.76, Al at 1.78, La at 2.51, La at 2.71 Å", "the_host_cells_atoms_by_number_of_bonds_in_r2scan": {"Al": {"4": 18, "5": 3}, "La": {"5": 1, "6": 6, "7": 10, "8": 4}, "O": {"3": 24, "4": 37, "5": 2}}, "structure_before_relaxing_made_from_the_r2scan_host": {"lattice_angstrom": [[11.902, 0.351, 0.035], [0.346, 11.219, -0.423], [0.026, -0.409, 11.36]], "positions_angstrom": {"Al1": [9.3, 8.89, 8.03], "Al2": [11.75, 7.16, 7.25], "Al3": [11.86, 4.49, 6.2], "Al4": [4.35, 1.67, 6.8], "Al5": [8.43, 8.56, 0.82], "Al6": [2.98, 4.96, 9.39], "Al7": [7.0, 9.37, 9.69], "Al8": [3.85, 4.18, 2.3], "Al9": [6.9, 2.57, 5.66], "Al10": [3.5, 7.81, 3.26], "Al11": [11.81, 8.93, 9.89], "Al12": [4.44, 10.61, 8.64], "Al13": [4.52, 2.49, 10.44], "Al14": [7.47, 3.2, 0.11], "Al15": [6.92, 3.77, 2.6], "Al16": [9.24, 3.97, 4.76], "Al17": [11.14, 1.96, 3.05], "Al18": [2.06, 10.48, 10.51], "Al19": [3.44, 1.39, 0.8], "Al20": [4.9, 1.44, 3.65], "Al21": [9.99, 2.93, 9.36], "La22": [5.13, 9.78, 1.43], "La23": [1.77, 1.89, 4.65], "La24": [2.36, 7.33, 0.39], "La25": [8.06, 5.72, 7.54], "La26": [3.8, 4.68, 5.91], "La27": [9.76, 8.42, 4.97], "La28": [6.03, 10.13, 5.41], "La29": [9.62, 0.05, 11.1], "La30": [11.67, 9.86, 2.2], "La31": [1.97, 9.15, 6.77], "La32": [8.18, 0.57, 3.15], "La33": [9.5, 5.98, 2.02], "La34": [11.05, 5.88, 10.09], "La35": [6.25, 5.96, 11.46], "La36": [5.01, 7.25, 8.21], "La37": [10.38, 0.74, 6.16], "La38": [7.34, 1.38, 8.5], "La39": [1.22, 1.65, 8.37], "La40": [0.93, 6.02, 3.69], "La41": [6.2, 6.78, 4.0], "La42": [1.05, 3.59, 0.58], "O43": [6.67, 6.02, 9.24], "O44": [5.27, 9.36, 9.53], "O45": [6.36, 11.12, 3.05], "O46": [8.87, 2.27, 10.58], "O47": [7.46, 8.31, 5.11], "O48": [4.96, 0.54, 7.99], "O49": [7.23, 2.28, 1.58], "O50": [0.37, 2.91, 2.79], "O51": [3.19, 5.73, 7.82], "O52": [6.2, 2.88, 10.28], "O53": [7.64, 4.69, 0.99], "O54": [12.26, 10.57, 10.26], "O55": [4.11, 6.01, 10.33], "O56": [9.74, 10.0, 6.77], "O57": [2.66, 10.66, 8.82], "O58": [8.08, 4.72, 3.63], "O59": [3.86, 3.14, 0.79], "O60": [9.28, 10.05, 1.13], "O61": [11.23, 5.34, 0.81], "O62": [9.39, 4.5, 8.97], "O63": [1.52, 5.15, 10.35], "O64": [2.8, 2.41, 6.84], "O65": [12.05, 8.43, -0.02], "O66": [2.43, 5.17, 1.93], "O67": [9.97, 7.36, 7.38], "O68": [11.64, 3.03, 9.91], "O69": [3.3, 3.22, 9.47], "O70": [9.7, 1.56, 8.29], "O71": [3.51, 6.43, 4.32], "O72": [8.2, 3.64, 6.13], "O73": [6.38, 2.58, 3.97], "O74": [10.9, 7.7, 3.02], "O75": [7.8, 10.93, 9.62], "O76": [3.91, 0.74, 2.31], "O77": [11.94, 5.48, 7.62], "O78": [9.17, 7.18, 0.04], "O79": [2.93, 9.75, 0.13], "O80": [1.45, 4.36, 5.23], "O81": [5.48, 4.82, 2.44], "O82": [4.25, 0.88, 5.23], "O83": [11.83, 2.78, 6.47], "O84": [4.68, 8.94, 3.89], "O85": [0.63, 7.84, 8.44], "O86": [10.08, 10.42, 3.91], "O87": [5.85, 6.05, 6.28], "O88": [10.1, 9.11, 9.56], "O89": [4.31, 0.71, 10.6], "O90": [1.86, 8.15, 2.77], "O91": [4.45, 7.54, 1.73], "O92": [7.6, 8.51, 8.27], "O93": [3.75, 3.02, 3.64], "O94": [0.71, -0.14, 6.87], "O95": [4.27, 9.36, 7.08], "O96": [5.56, 2.94, 6.74], "O97": [7.63, 7.64, 2.16], "O98": [1.78, 1.26, 0.33], "O99": [10.35, 1.06, 1.81], "O100": [12.06, 0.73, 3.94], "O101": [12.3, 7.82, 5.73], "O102": [7.41, 0.93, 6.06], "O103": [10.54, 5.09, 5.1], "O104": [9.74, 2.4, 4.11], "C105": [6.97, 8.97, -0.08]}}, "gap_in_hse06_ev": 5.37, "gap_in_r2scan_ev": 4.31, "levels": [{"charges": "+2/+1", "above_valence_edge_in_hse06_ev": 2.83, "below_conduction_edge_in_hse06_ev": 2.54, "above_valence_edge_in_r2scan_ev": 2.05}, {"charges": "+1/0", "above_valence_edge_in_hse06_ev": 3.42, "below_conduction_edge_in_hse06_ev": 1.96, "above_valence_edge_in_r2scan_ev": 2.68}, {"charges": "0/−1", "above_valence_edge_in_hse06_ev": 3.23, "below_conduction_edge_in_hse06_ev": 2.14, "above_valence_edge_in_r2scan_ev": 2.25}, {"charges": "−1/−2", "above_valence_edge_in_hse06_ev": 3.58, "below_conduction_edge_in_hse06_ev": 1.79, "above_valence_edge_in_r2scan_ev": 2.88}, {"charges": "+1/−1", "above_valence_edge_in_hse06_ev": 3.32, "below_conduction_edge_in_hse06_ev": 2.05, "above_valence_edge_in_r2scan_ev": 2.47}], "vertical_levels": [{"from_charge": "+2", "to_charge": "+1", "above_valence_edge_in_hse06_ev": 4.3, "below_conduction_edge_in_hse06_ev": 1.07}, {"from_charge": "+1", "to_charge": "+2", "above_valence_edge_in_hse06_ev": 1.32, "below_conduction_edge_in_hse06_ev": 4.05}, {"from_charge": "+1", "to_charge": "0", "above_valence_edge_in_hse06_ev": 4.89, "below_conduction_edge_in_hse06_ev": 0.48}, {"from_charge": "0", "to_charge": "+1", "above_valence_edge_in_hse06_ev": 1.72, "below_conduction_edge_in_hse06_ev": 3.65}, {"from_charge": "−1", "to_charge": "0", "above_valence_edge_in_hse06_ev": 1.44, "below_conduction_edge_in_hse06_ev": 3.93}, {"from_charge": "−1", "to_charge": "−2", "above_valence_edge_in_hse06_ev": 4.53, "below_conduction_edge_in_hse06_ev": 0.85}, {"from_charge": "−2", "to_charge": "−1", "above_valence_edge_in_hse06_ev": 2.61, "below_conduction_edge_in_hse06_ev": 2.77}], "u_by_charge_in_hse06_ev": {"+1": 0.59, "0": -0.19, "−1": 0.35}, "gained_by_the_glass_itself_in_hse06_ev": 0.02, "gained_by_the_glass_itself_in_r2scan_ev": 0.02, "states_in_hse06": [{"charge": "+2", "unpaired_electrons": 0, "carriers": "on or beside the defect", "lowest_of_the_charges_tried_at_fermi_levels": "below 2.83 eV", "formation_energy_in_r2scan_ev": 4.16, "correction_included_in_hse06_ev": 0.41, "bonds_of_the_added_C": "O at 1.28, Al at 2.03, Al at 2.04 Å", "new_bonds_between_anions": ["O43–C105 at 1.28 Å"], "other_minima": [{"uncorrected_energy_over_this_in_hse06_ev": 0.15, "unpaired_electrons": 0}], "unpaired_electrons_tried_in_either_method": [0, 2], "starts": {"HSE06": 2, "r²SCAN": 16}, "largest_force_ev_per_angstrom": 0.013, "relaxed_positions_of_atoms_that_moved_over_0.15_angstrom": {"Al1": [9.51, 9.07, 7.84], "Al5": [8.15, 8.48, 0.64], "Al7": [7.17, 9.55, 9.23], "Al12": [4.52, 10.84, 8.96], "Al13": [4.5, 2.56, 10.59], "La22": [5.39, 9.77, 1.64], "La24": [2.38, 7.5, 0.32], "La25": [8.24, 5.68, 7.31], "La29": [9.47, 0.09, 11.11], "La30": [11.85, 9.85, 2.29], "La35": [6.0, 5.79, 11.69], "La36": [4.86, 7.29, 8.1], "La38": [7.31, 1.54, 8.45], "O43": [6.96, 6.73, 9.51], "O44": [5.43, 9.41, 9.37], "O45": [6.35, 11.09, 3.25], "O47": [7.58, 8.2, 4.95], "O52": [6.15, 3.06, 10.38], "O54": [12.23, 10.71, 10.07], "O56": [10.42, 9.95, 6.66], "O60": [8.16, 10.18, 0.9], "O65": [12.05, 8.68, 0.03], "O68": [11.62, 3.17, 9.84], "O71": [3.67, 6.31, 4.26], "O75": [7.74, 11.15, 9.58], "O78": [9.37, 7.39, 0.08], "O84": [4.87, 8.81, 3.79], "O87": [5.99, 6.01, 6.47], "O88": [10.03, 9.25, 9.49], "O89": [4.39, 0.77, 10.74], "O92": [7.76, 9.22, 7.62], "O94": [0.88, 0.04, 6.75], "O95": [4.16, 8.95, 6.75], "O97": [7.33, 7.59, 1.94], "O99": [10.34, 0.77, 1.84], "C105": [7.23, 8.18, -1.16]}}, {"charge": "+1", "unpaired_electrons": 1, "carriers": "on or beside the defect", "lowest_of_the_charges_tried_at_fermi_levels": "above 2.83 eV and below 3.32 eV", "formation_energy_in_r2scan_ev": 6.22, "correction_included_in_hse06_ev": 0.09, "bonds_of_the_added_C": "O at 1.39, Al at 1.97, Al at 1.98, La at 2.62 Å", "new_bonds_between_anions": ["O43–C105 at 1.39 Å"], "atoms_with_most_spin": [{"atom": "C105", "spin": 0.64}, {"atom": "O43", "spin": 0.14, "from_the_added_atom_angstrom": 1.4, "bonds": "C at 1.39, La at 2.48, La at 2.52, La at 2.53 Å"}], "other_minima": [{"uncorrected_energy_over_this_in_hse06_ev": 0.35, "unpaired_electrons": 1}], "unpaired_electrons_tried_in_either_method": [1, 3], "starts": {"HSE06": 2, "r²SCAN": 24}, "largest_force_ev_per_angstrom": 0.033, "relaxed_positions_of_atoms_that_moved_over_0.15_angstrom": {"Al1": [9.44, 9.03, 7.89], "Al5": [8.2, 8.42, 0.55], "Al7": [7.04, 9.49, 9.28], "Al12": [4.46, 10.93, 8.9], "Al13": [4.5, 2.6, 10.57], "La22": [5.55, 9.7, 1.63], "La24": [2.39, 7.52, 0.32], "La28": [6.02, 9.99, 5.52], "La29": [9.39, 0.02, 11.16], "La30": [11.85, 9.84, 2.31], "La35": [6.04, 5.8, 11.63], "La36": [4.86, 7.32, 8.18], "La41": [6.26, 6.66, 4.08], "O43": [6.92, 6.67, 9.48], "O44": [5.3, 9.49, 9.23], "O45": [6.38, 11.06, 3.29], "O47": [7.57, 8.2, 4.95], "O50": [0.36, 2.76, 2.73], "O52": [6.16, 3.07, 10.37], "O54": [12.19, 10.72, 10.08], "O56": [10.3, 9.95, 6.7], "O57": [2.7, 10.83, 8.79], "O60": [8.21, 10.14, 0.93], "O65": [12.05, 8.7, 0.07], "O71": [3.68, 6.32, 4.24], "O75": [7.71, 11.08, 9.55], "O76": [4.1, 0.62, 2.29], "O78": [9.5, 7.35, 0.18], "O79": [2.87, 9.75, -0.09], "O84": [4.91, 8.78, 3.78], "O87": [5.94, 6.03, 6.48], "O89": [4.38, 0.82, 10.69], "O92": [7.69, 9.08, 7.69], "O94": [0.83, 0.03, 6.76], "O95": [4.11, 8.93, 6.69], "O97": [7.37, 7.58, 1.92], "O99": [10.32, 0.77, 1.87], "C105": [7.08, 8.2, -1.06]}}, {"charge": "0", "unpaired_electrons": 0, "carriers": "on or beside the defect", "formation_energy_in_r2scan_ev": 8.9, "bonds_of_the_added_C": "O at 1.54, Al at 1.97, Al at 1.99, La at 2.55, La at 3.01 Å", "new_bonds_between_anions": ["O43–C105 at 1.54 Å"], "other_minima": [{"uncorrected_energy_over_this_in_hse06_ev": 0.58, "unpaired_electrons": 2}], "unpaired_electrons_tried_in_either_method": [0, 2], "starts": {"HSE06": 2, "r²SCAN": 19}, "largest_force_ev_per_angstrom": 0.017, "relaxed_positions_of_atoms_that_moved_over_0.15_angstrom": {"Al1": [9.62, 8.88, 7.99], "Al2": [11.81, 7.0, 7.28], "Al4": [4.32, 1.83, 6.7], "Al5": [8.19, 8.48, 0.35], "Al6": [2.87, 4.87, 9.49], "Al7": [7.07, 9.42, 9.18], "Al8": [3.82, 4.07, 2.4], "Al12": [4.56, 11.13, 8.76], "Al18": [2.12, 10.42, 10.16], "Al19": [3.56, 1.23, 0.91], "Al20": [4.94, 1.3, 3.76], "La22": [5.77, 9.56, 1.73], "La25": [7.89, 6.01, 7.66], "La26": [3.69, 4.84, 6.06], "La28": [5.77, 9.85, 5.66], "La29": [9.43, -0.02, 11.12], "La30": [11.78, 9.86, 2.39], "La31": [1.68, 9.24, 6.94], "La33": [9.46, 6.14, 1.98], "La35": [6.0, 5.84, 11.67], "La36": [4.55, 7.55, 8.64], "La38": [7.35, 1.58, 8.44], "La39": [1.12, 1.8, 8.25], "La41": [6.21, 6.57, 4.22], "O43": [6.67, 6.75, 9.54], "O44": [5.52, 9.74, 8.42], "O45": [6.45, 11.02, 3.43], "O47": [7.5, 8.18, 5.02], "O48": [4.96, 0.95, 8.03], "O50": [0.38, 2.7, 2.69], "O51": [3.06, 5.71, 7.99], "O52": [6.13, 3.05, 10.36], "O54": [12.32, 10.67, 9.76], "O55": [4.03, 5.83, 10.43], "O56": [10.39, 9.88, 6.79], "O57": [2.82, 11.07, 8.64], "O59": [3.79, 3.01, 0.89], "O60": [8.34, 10.17, 0.9], "O62": [9.22, 4.55, 9.03], "O64": [2.78, 2.57, 6.8], "O65": [12.13, 8.9, 0.21], "O68": [11.57, 3.17, 9.94], "O69": [3.17, 3.14, 9.62], "O70": [9.75, 1.69, 8.21], "O71": [3.65, 6.28, 4.19], "O72": [8.16, 3.9, 6.07], "O75": [7.85, 10.99, 9.36], "O76": [4.24, 0.49, 2.29], "O77": [11.95, 5.31, 7.59], "O78": [9.42, 7.3, 0.01], "O79": [2.87, 9.25, -1.1], "O82": [4.18, 0.77, 5.31], "O83": [11.78, 2.79, 6.28], "O84": [4.9, 8.71, 3.85], "O85": [0.5, 7.59, 8.62], "O87": [5.82, 6.15, 6.5], "O89": [4.5, 0.73, 10.73], "O91": [4.35, 7.6, 1.61], "O92": [7.91, 8.65, 7.83], "O93": [3.75, 2.82, 3.64], "O94": [0.78, 0.05, 6.75], "O95": [3.81, 8.82, 6.63], "O96": [5.5, 3.1, 6.51], "O97": [7.43, 7.65, 1.87], "O98": [1.94, 0.83, 0.47], "O99": [10.32, 0.8, 1.85], "O101": [12.39, 7.7, 5.8], "O102": [7.59, 1.15, 6.17], "O103": [10.59, 5.14, 4.95], "C105": [6.64, 8.4, -0.9]}}, {"charge": "−1", "unpaired_electrons": 1, "carriers": "on or beside the defect", "lowest_of_the_charges_tried_at_fermi_levels": "above 3.32 eV and below 3.58 eV", "formation_energy_in_r2scan_ev": 11.15, "correction_included_in_hse06_ev": 0.11, "bonds_of_the_added_C": "Al at 1.93, Al at 1.94, La at 2.42, La at 2.56 Å", "atoms_with_most_spin": [{"atom": "C105", "spin": 0.74}, {"atom": "La22", "spin": 0.11, "from_the_added_atom_angstrom": 2.4, "bonds": "O at 2.39, C at 2.42, O at 2.44, O at 2.47, O at 2.48, O at 2.59 Å"}], "unpaired_electrons_tried_in_either_method": [1], "starts": {"HSE06": 1, "r²SCAN": 16}, "largest_force_ev_per_angstrom": 0.031, "relaxed_positions_of_atoms_that_moved_over_0.15_angstrom": {"Al5": [8.43, 8.55, 1.03], "Al12": [4.48, 10.9, 8.88], "O44": [5.32, 9.46, 9.19], "O47": [7.38, 8.32, 5.27], "O71": [3.59, 6.32, 4.23], "O84": [4.79, 8.84, 3.75], "O89": [4.38, 0.8, 10.7], "O95": [4.15, 8.96, 6.64], "O97": [8.02, 7.7, 2.58], "C105": [6.81, 8.82, 0.0]}}, {"charge": "−2", "unpaired_electrons": 0, "lowest_of_the_charges_tried_at_fermi_levels": "above 3.58 eV", "formation_energy_in_r2scan_ev": 14.03, "correction_included_in_hse06_ev": 0.47, "bonds_of_the_added_C": "Al at 1.89, Al at 1.90, La at 2.35, La at 2.48 Å", "unpaired_electrons_tried_in_either_method": [0], "starts": {"HSE06": 1, "r²SCAN": 7}, "largest_force_ev_per_angstrom": 0.027, "relaxed_positions_of_atoms_that_moved_over_0.15_angstrom": {"Al12": [4.5, 10.9, 8.88], "O43": [6.59, 5.85, 9.15], "O44": [5.34, 9.46, 9.16], "O47": [7.38, 8.35, 5.27], "O60": [9.42, 10.0, 1.18], "O75": [7.88, 10.82, 9.45], "O78": [9.24, 7.16, 0.19], "O84": [4.8, 8.8, 3.82], "O89": [4.39, 0.82, 10.69], "O92": [7.64, 8.33, 8.33], "O95": [4.14, 8.99, 6.65], "O97": [8.05, 7.67, 2.57], "C105": [6.75, 8.89, 0.1]}}]}